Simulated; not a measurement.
{"formula": "KSeH", "space_group": "R3m", "property": "band gap under pressure", "method": {"name": "r²SCAN+rVV10, from cells of slightly less and more volume with the shape and atoms relaxed, at 0 K", "program": "dft", "known_error": "In our tests of r²SCAN on nine mostly stiff crystals without moments, the gap's dE/d ln V was on average 1.0 eV from the measured one and its dE/dP 7 meV per GPa, though a soft crystal's error per GPa can be many times that."}, "notes": ["The remaining notes are on the crystal's structure and ground state.", "The gap in r²SCAN+rVV10 is typically 20 to 30% too narrow, by our tests."], "structure": {"cell": {"a": 5.098, "c": 9.946}, "sites": [["K", "3a", 0, 0, 0], ["H", "3a", 0, 0, 0.3542], ["Se", "3a", 0, 0, 0.5022]], "relaxed_in": "r²SCAN+rVV10", "starting_structure": "a calculated one, made by putting other elements into a structure from the Materials Project or the Crystallography Open Database and relaxing it with the learned potential PET-OMat"}, "values": {"gap_slope_with_pressure_meV_per_GPa": 118, "gap_slope_with_log_volume_eV": -1.79, "least_direct_gap_slope_with_log_volume_eV": -1.79, "hydrostatic_bulk_modulus_GPa": 15.2}, "ground_state": {"method": "r²SCAN+rVV10", "program": "dft", "energy_above_hull_meV_per_atom": 0, "band_gap_eV": 3.24, "magnetic_order": "none"}, "notes_on_the_results": {"notes": ["With 2% less and more volume (steps of 0.02 in ln V), and the shape and atoms relaxed, the pressure changes by +0.32 and −0.29 GPa, which is a bulk modulus of 15.2 GPa. Each 1% of volume changes a by 0.22% and c by 0.55%.", "The r²SCAN+rVV10 gap changes by +36 meV when squeezed and by −36 meV when stretched, so dE/d ln V is −1.79 eV and dE/dP is 117.9 meV per GPa.", "The gap stays direct, so the least direct gap has nearly the same slope."]}, "run_times": {"this_property": ["r²SCAN+rVV10 relaxation in a fixed cell, 7 runs (3 atoms, 676 k-points): from 9 s (2 steps) to 21 s (3 steps) on 4 vCPUs (Intel Xeon), summing to 87 s.", "r²SCAN+rVV10 single point with band energies, 3 runs (3 atoms, bands at 60 k-points): from 5 s to 6 s (both of those: 5×5×5 k-mesh) on 4 vCPUs (Intel Xeon), summing to 17 s.", "Together these used 6.9 vCPU-minutes."]}}